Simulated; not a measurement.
{"series": "Core levels after a step on α-cristobalite SiO₂(101) with 4.9 single silanols per nm²: first MEt₃ binds at O–H and loses Et as C₂H₆; and in this step one grafted Et takes a hydrogen from another and leaves as C₂H₆", "what_changes": "the central atom M", "about": "These values are gathered from the members' own records, and the series may have further members that aren't given here. A pair of members is compared in the methods that have both. The methods disagree on it if two put it in opposite orders, each by more than any stated margin, and it's otherwise too close to tell if one is within that margin. Signs are counted likewise. A percentage is null where the mean size is within the margin. Agreement between methods doesn't show that they're right.", "quantities": [{"quantity": "C 1s binding energy from the clean face's vacuum level, in eV", "methods_and_checks": ["Plane-wave PAW DFT in VASP 6.6.1, as the difference of total energies with and without a core hole, corrected on a surface for the hole's periodic images. Each functional takes the same structure, which r²SCAN+rVV10 in our DFT code relaxed, mostly from a learned potential's proposal. Each element's binding energies are tied to one measured line, so the functionals' agreement on their size shows little, and it's their changes between members that test them. The runs have a frozen core, and on our test molecules r²SCAN's 2p shifts of Al, Si, P and S were on average 6 to 7% larger than all-electron PySCF's, by up to 0.6 eV, and some metals' were off by as large a share or more. A small shift whose initial- and final-state parts nearly cancel can be off by a larger one. A member with unlike atoms of an element gives the sort that its note names. Unless the quantity names an element, that atom can be of another element from one member to the next, as the one that binds comes first. Outside metals each face has its own zero, its vacuum level, so a change of binding energy between faces includes that of their potentials, and spectra wouldn't show it as it stands. Members can differ in their site and coverage, and their own records have the known errors."], "members": [{"member": "Al", "note": "1s of C in C2H4Al, bonded to 2 H, C and Al; its sort is unchecked against measurements", "r²SCAN": 288.39, "HSE06": 288.45, "PBEsol": 288.6}, {"member": "Ga", "note": "1s of C in C2H4Ga, bonded to 2 H, C and Ga; its sort is unchecked against measurements", "r²SCAN": 288.94, "HSE06": 288.96, "PBEsol": 289.12}], "agreement": {"margin": 0.1, "all methods": {"on_each_member's_sign": {"agree": 2, "disagree": 0}, "on_each_pair's_order": {"agree": 1, "disagree": 0}}, "HSE06 against r²SCAN": {"on_each_member's_sign": {"agree": 2, "disagree": 0}, "on_each_pair's_order": {"agree": 1, "disagree": 0}, "mean_difference": 0.04, "mean_absolute_difference_as_percent_of_the_mean_size": 0.0, "mean_absolute_difference_in_changes_between_members_as_percent_of_their_mean_size": 7.3}, "PBEsol against r²SCAN": {"on_each_member's_sign": {"agree": 2, "disagree": 0}, "on_each_pair's_order": {"agree": 1, "disagree": 0}, "mean_difference": 0.195, "mean_absolute_difference_as_percent_of_the_mean_size": 0.1, "mean_absolute_difference_in_changes_between_members_as_percent_of_their_mean_size": 5.5}}}, {"quantity": "shift from the substrate's own line, of a surface atom that the species has changed, in eV", "methods_and_checks": ["Plane-wave PAW DFT in VASP 6.6.1, as the difference of total energies with and without a core hole, corrected on a surface for the hole's periodic images. Each functional takes the same structure, which r²SCAN+rVV10 in our DFT code relaxed, mostly from a learned potential's proposal. Each element's binding energies are tied to one measured line, so the functionals' agreement on their size shows little, and it's their changes between members that test them. The runs have a frozen core, and on our test molecules r²SCAN's 2p shifts of Al, Si, P and S were on average 6 to 7% larger than all-electron PySCF's, by up to 0.6 eV, and some metals' were off by as large a share or more. A small shift whose initial- and final-state parts nearly cancel can be off by a larger one. A member with unlike atoms of an element gives the sort that its note names. Unless the quantity names an element, that atom can be of another element from one member to the next, as the one that binds comes first. Outside metals each face has its own zero, its vacuum level, so a change of binding energy between faces includes that of their potentials, and spectra wouldn't show it as it stands. Members can differ in their site and coverage, and their own records have the known errors."], "members": [{"member": "Al", "note": "1s of surface O bonded to Si, and to Al of the species; its sort is unchecked against measurements", "r²SCAN": -1.03, "HSE06": -1.05, "PBEsol": -0.99}, {"member": "Ga", "note": "1s of surface O bonded to Si, and to Ga of the species; its sort is unchecked against measurements", "r²SCAN": -1.17, "HSE06": -1.16, "PBEsol": -1.08}], "agreement": {"margin": 0.1, "all methods": {"on_each_member's_sign": {"agree": 2, "disagree": 0}, "on_each_pair's_order": {"agree": 0, "disagree": 0, "too_close_to_tell": 1}}, "HSE06 against r²SCAN": {"on_each_member's_sign": {"agree": 2, "disagree": 0}, "on_each_pair's_order": {"agree": 1, "disagree": 0}, "mean_difference": -0.005, "mean_absolute_difference_as_percent_of_the_mean_size": 1.4, "mean_absolute_difference_in_changes_between_members_as_percent_of_their_mean_size": 21.4}, "PBEsol against r²SCAN": {"on_each_member's_sign": {"agree": 2, "disagree": 0}, "on_each_pair's_order": {"agree": 0, "disagree": 0, "too_close_to_tell": 1}, "mean_difference": 0.065, "mean_absolute_difference_as_percent_of_the_mean_size": 5.9, "mean_absolute_difference_in_changes_between_members_as_percent_of_their_mean_size": 35.7}}}]}